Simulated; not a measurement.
{"formula": "ZnO", "space_group": "R3m", "property": "band gap", "method": {"name": "HSE06, without phonons or spin–orbit coupling, but for the values that name the coupling", "program": "dft", "known_error": "In our tests on 31 oxides and halides of Zn, Cd, Ga, In, Ge, Sn or Sb, HSE06's gap was nearly always narrower than the measured one, by 0.55 eV on average."}, "structure": {"cell": {"a": 3.229, "c": 23.531}, "sites": [["Zn", "3a", 0, 0, 0], ["Zn", "3a", 0, 0, 0.2221], ["Zn", "3a", 0, 0, 0.4444], ["O", "3a", 0, 0, 0.0839], ["O", "3a", 0, 0, 0.3062], ["O", "3a", 0, 0, 0.5283]], "relaxed_in": "r²SCAN", "starting_structure": "a calculated one from the Open Quantum Materials Database"}, "values": {"band_gap_eV": 2.49, "gap_type": "direct", "valence_top_at": "Γ", "conduction_bottom_at": "Γ", "least_direct_gap_eV": 2.49, "band_gap_with_spin_orbit_eV": 2.47}, "measured": ["Measured on ZnO (hexagonal): band gap 3.2 eV (300 K, direct).", "Measured on ZnO (P63mc): band gap 3.2 eV (bulk).", "Measured on ZnO (P63mc): band gap 3.37 eV (300 K).", "Measured on ZnO (wurtzite, P63mc): band gap 3.35 eV (300 K, direct).", "Measured on ZnO (wurtzite, P63mc): band gap 3.37 eV."], "ground_state": {"method": "r²SCAN", "program": "dft", "energy_above_hull_meV_per_atom": 0, "band_gap_eV": 1.2, "magnetic_order": "none"}, "notes_on_the_results": {"notes": ["The gap with spin–orbit coupling is HSE06's, less the 0.02 eV that the coupling takes from the gap in r²SCAN on this structure."]}, "run_times": {"this_property": ["HSE06 single point with band energies (6 atoms, 432 k-points, bands at 1 k-point): 21 s on 16 vCPUs (AMD EPYC).", "r²SCAN+SOC single point with band energies (6 atoms, 144 k-points, with a search for the band edges over many further k-points): 8 s on 16 vCPUs (AMD EPYC).", "Together these used 7.7 vCPU-minutes.", "Of these, the runs added for a study of the band edges with spin–orbit coupling (methods run: r²SCAN+SOC) used 2.1 vCPU-minutes.", "A calculation may also rest on runs that weren't added for it."]}}